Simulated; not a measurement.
{"formula": "Ca4O3F2", "space_group": "C2/m", "property": "infrared spectrum", "method": {"name": "r²SCAN, from the harmonic vibrations at Γ and the Born charges", "program": "dft", "known_error": "In our tests of r²SCAN on 200 measured infrared and Raman lines of 41 crystals, half of the frequencies were within 1.6% and nine in ten within 7%, soft ones worst, but no intensity was compared with a measurement."}, "notes": ["By symmetry, the optical modes are 8Ag + 4Bg, seen in Raman spectra alone; and 4Au + 8Bu, seen in infrared spectra alone.", "Only a few kinds of bond are examined in naming a mode's motion, so it may also stretch others.", "The lines are at their harmonic, transverse frequencies. Stability away from Γ wasn't calculated. Intensities are areas, averaged over directions and for a mole of the formula as it's written. A relative one has the largest as 100, and is null where symmetry forbids the line. Brackets give the direction of the field that is absorbed. Only the main shares of the kinetic energy are given.", "The remaining notes are on the crystal's structure and ground state.", "The gap in r²SCAN is typically 20 to 30% too narrow, by our tests."], "caution": "Some of these results are doubtful; see the notes after them.", "values": {"infrared_active_lines": 12, "strongest_line_cm-1": 350, "its_intensity_km_per_mol": 935, "total_intensity_km_per_mol": 4515, "highest_polar_longitudinal_frequency_cm-1": 566, "lines": [{"frequency_cm-1": 132, "symmetry": "Ag", "relative_intensity": null, "raman_active": true, "kinetic_energy": "Ca 83%"}, {"frequency_cm-1": 150, "symmetry": "Bg", "relative_intensity": null, "raman_active": true, "kinetic_energy": "Ca 70%, F 19%"}, {"frequency_cm-1": 166, "symmetry": "Au (∥ b)", "relative_intensity": 11, "raman_active": false, "kinetic_energy": "Ca 75%, F 24%"}, {"frequency_cm-1": 170, "symmetry": "Bg", "relative_intensity": null, "raman_active": true, "kinetic_energy": "Ca 99%"}, {"frequency_cm-1": 204, "symmetry": "Ag", "relative_intensity": null, "raman_active": true, "kinetic_energy": "Ca 73%, F 20%"}, {"frequency_cm-1": 231, "symmetry": "Bu (⊥ b)", "relative_intensity": 20, "raman_active": false, "kinetic_energy": "Ca 61%, F 27%"}, {"frequency_cm-1": 242, "symmetry": "Au (∥ b)", "relative_intensity": 9, "raman_active": false, "kinetic_energy": "F 60%, Ca 36%", "motion": "stretches Ca–F"}, {"frequency_cm-1": 246, "symmetry": "Bu (⊥ b)", "relative_intensity": 43, "raman_active": false, "kinetic_energy": "Ca 66%, F 23%"}, {"frequency_cm-1": 255, "symmetry": "Ag", "relative_intensity": null, "raman_active": true, "kinetic_energy": "F 63%, Ca 36%", "motion": "stretches Ca–F"}, {"frequency_cm-1": 259, "symmetry": "Bg", "relative_intensity": null, "raman_active": true, "kinetic_energy": "F 80%, Ca 17%", "motion": "stretches Ca–F"}, {"frequency_cm-1": 279, "symmetry": "Bu (⊥ b)", "relative_intensity": 13, "raman_active": false, "kinetic_energy": "O 47%, F 43%"}, {"frequency_cm-1": 289, "symmetry": "Au (∥ b)", "relative_intensity": 65, "raman_active": false, "kinetic_energy": "O 90%", "motion": "stretches Ca–O"}, {"frequency_cm-1": 290, "symmetry": "Ag", "relative_intensity": null, "raman_active": true, "kinetic_energy": "Ca 74%, O 22%"}, {"frequency_cm-1": 301, "symmetry": "Bu (⊥ b)", "relative_intensity": 48, "raman_active": false, "kinetic_energy": "O 48%, Ca 33%, F 18%", "motion": "stretches Ca–O"}, {"frequency_cm-1": 319, "symmetry": "Bu (⊥ b)", "relative_intensity": 53, "raman_active": false, "kinetic_energy": "Ca 40%, O 39%, F 21%"}, {"frequency_cm-1": 334, "symmetry": "Bu (⊥ b)", "relative_intensity": 92, "raman_active": false, "kinetic_energy": "O 44%, Ca 39%, F 16%", "motion": "stretches Ca–O and Ca–F"}, {"frequency_cm-1": 340, "symmetry": "Ag", "relative_intensity": null, "raman_active": true, "kinetic_energy": "Ca 45%, F 35%, O 21%", "motion": "stretches Ca–F"}, {"frequency_cm-1": 350, "symmetry": "Au (∥ b)", "relative_intensity": 100, "raman_active": false, "kinetic_energy": "O 85%, Ca 15%", "motion": "stretches Ca–O"}, {"frequency_cm-1": 352, "symmetry": "Ag", "relative_intensity": null, "raman_active": true, "kinetic_energy": "F 60%, Ca 21%, O 19%", "motion": "stretches Ca–F"}, {"frequency_cm-1": 360, "symmetry": "Bg", "relative_intensity": null, "raman_active": true, "kinetic_energy": "O 86%", "motion": "stretches Ca–O"}, {"frequency_cm-1": 365, "symmetry": "Ag", "relative_intensity": null, "raman_active": true, "kinetic_energy": "O 52%, Ca 46%"}, {"frequency_cm-1": 432, "symmetry": "Bu (⊥ b)", "relative_intensity": 19, "raman_active": false, "kinetic_energy": "O 64%, Ca 20%, F 16%", "motion": "stretches Ca–O"}, {"frequency_cm-1": 461, "symmetry": "Bu (⊥ b)", "relative_intensity": 9, "raman_active": false, "kinetic_energy": "O 94%", "motion": "stretches Ca–O"}, {"frequency_cm-1": 475, "symmetry": "Ag", "relative_intensity": null, "raman_active": true, "kinetic_energy": "O 71%, Ca 23%", "motion": "stretches Ca–O"}]}, "structure": {"cell": {"a": 11.384, "b": 3.371, "c": 8.601, "beta": 123.66}, "sites": [["Ca", "4i", 0.23, 0, 0.2945], ["Ca", "4i", 0.4077, 0, 0.108], ["O", "2a", 0, 0, 0], ["O", "4i", 0.1988, 0, 0.8134], ["F", "4i", 0.3668, 0, 0.6199]], "relaxed_in": "r²SCAN", "starting_structure": "a calculated one from the Alexandria database"}, "ground_state": {"method": "r²SCAN", "program": "dft", "energy_above_hull_meV_per_atom": 75, "magnetic_order": "none"}, "notes_on_the_results": {"notes": ["The second strongest line, at 334 cm⁻¹, is 92% as strong as the strongest, so a small error could make them change places.", "The Born charges, as means over directions and each element's atoms, are 2.23 for Ca, −2.11 for O and −1.30 for F. A line's dipole needn't follow from the mean Born charges, since their principal values run from −2.48 to −1.60 for O."]}, "run_times": {"this_property": ["r²SCAN DFPT Γ-point phonons, permittivity and Born charges with their ground state (9 atoms, 81 k-points, further k-points of its own for the field's response): 15 s on 16 vCPUs (Intel Xeon)."]}}